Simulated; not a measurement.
{"material": "amorphous SiO₂/largely crystalline HfO₂ with an oxide layer of 75% Dy and 25% Gd", "family": "dipole layers between amorphous silica and largely crystalline hafnia", "design": {"dopant": "Gd", "codopant": "Dy", "share": 75}, "added_cations_1e14_per_cm2": {"Dy": 5.44, "Gd": 1.81}, "method": "Learned potentials made this structure. NEP89 quenched the two films, and PET-MAD relaxed them, and then, with every mass set to 25 u, melted the middle of the stack at 5000 K, held it at 3200 K for 4.5 ps, cooled it to 1400 K in 9 ps and then to 100 K, and relaxed it. r²SCAN in VASP at 420 eV (PAW, Γ point, dipole correction) then relaxed it for up to 12 steps, towards 0.12 eV/Å. Atoms tagged 0 stayed where the potentials put them, and those tagged 2 moved as one body. A threshold shift is the vacuum step of a blank, which is the same stack with a layer of HfO₂, less this stack's. The learned potential is poor for open 4f shells, so it melted Y in place of Dy, and only the DFT relaxation tells the two apart. There Dy is trivalent, with its 4f electrons held in the core, so their levels are left out of the gap. The learned potential is poor for open 4f shells, so it melted Y in place of Gd, and only the DFT relaxation tells the two apart. There Gd is trivalent, with its 4f electrons held in the core, so their levels are left out of the gap. Our DFT code has no PAW file of Eu, Gd or Yb with 4f in the core, so VASP calculated these cells. The undoped ones are our DFT code's.", "check_against_measurements": "This method missed its check: for six elements, differences between mean shifts were 0.32 V off, where 0.25 was allowed and predicting no change gives 0.44. That supports a large change's direction, and not its size. The other quantities are unchecked. Measured with Dy alone, in other stacks: about −0.25 V from a 1 nm cap, of which an unknown share reached the interface (Van Elshocht et al., Journal of Vacuum Science and Technology B 27, 209, 2009). Measured with Gd alone, in other stacks: about −0.35 V from a cap of unknown dose, though +0.11 V without the gate's silicon overlayer (Caraveo-Frescas et al., Applied Physics Letters, 2012).", "limits": "There is no silicon channel, gate metal or fixed charge, and the layer was put at the interface by hand. The potentials have no explicit long-range electrostatics. PET-MAD's energies favour large dipoles more than r²SCAN's do, so it probably exaggerates differences between layers. The slab's free faces can set its gap. The melt's height is fixed by an assumed volume for each oxide, which the added thickness mostly repeats.", "note": "This is one small glass. Its step scatters from glass to glass by 0.6 to 1.2 V, depending on the layer, so only the mean of many is a prediction. A state's shares are of its weight inside VASP's PAW spheres, and another division would give other shares.", "caution": "Some of these results are doubtful; see the notes after them.", "zero_of_the_shifts": "The blank only adds HfO₂ to HfO₂, which should shift nothing, yet its vacuum step lies 0.26 ± 0.05 V from that of the stack with no layer, for an unknown cause. So the zero of these shifts is unsure by about that much, and those from the blank were mostly more negative than the measured ones.", "threshold_shift_of_all_cells_V": {"mean": -0.451, "standard_error": 0.075, "cells": 128, "mean_from_the_stack_with_no_layer": -0.186}, "r2SCAN": {"vacuum_step_hafnia_less_silica_eV": -1.309, "slab_gap_eV": 3.836, "highest_filled_state_shares": {"Si": 0.0, "O": 0.9, "Hf": 0.01, "Dy": 0.02, "Gd": 0.07}, "lowest_empty_state_shares": {"Si": 0.0, "O": 0.13, "Hf": 0.84, "Dy": 0.02, "Gd": 0.01}, "threshold_shift_V": -0.486, "largest_force_left_eV_per_angstrom": 0.21, "dopants": {"Dy": {"effective_coordination_number": 5.11, "oxygen_bond_angstrom": 2.241, "share_of_its_oxygens_on_Si": 0.72, "share_of_its_oxygens_on_Hf": 0.44}, "Gd": {"effective_coordination_number": 4.23, "oxygen_bond_angstrom": 2.242, "share_of_its_oxygens_on_Si": 0.6, "share_of_its_oxygens_on_Hf": 0.5}}, "Si_O_Si_bridges": 38, "oxygens_on_one_Si": 20, "O_O_bonds": 0}, "structure_from_the_learned_potentials": {"cell_angstrom": [10.5, 10.5, 29.0], "elements": "Si O O Si O O Si O O O O O O O O O O O Si Si O Si O O O O Si Si O O Si O O Si Si O Si O Si Si O O O O Si Si O O O O O O O Si Si O O O Si Si Si O O Si O O O Si O O O Si O O O O Hf O O O O Hf O O O O Hf O O O O O O Hf O Hf O O Hf O O O O Hf Hf Hf Hf Hf O Hf Hf Hf Hf O Hf Hf Hf O Hf O O O O Hf O Hf O O O O O O O O O O Hf O O Hf O Hf O O O Dy O O Dy O O Dy Gd O O Dy O O Gd Dy O O O Dy", "tags": "00100110100011011001000010011011101100100111100001101101110010010111010111121121111211222212122221221222112121112122112211122111221212221122211211111111111111111111", "positions_angstrom": [[9.808, 4.388, 5.978], [6.827, 3.411, 7.772], [0.16, 8.743, 13.539], [0.954, 9.727, 6.425], [6.502, 7.398, 5.429], [5.049, 6.658, 9.743], [2.958, 4.48, 9.126], [2.878, 5.903, 8.334], [0.14, 5.776, 9.743], [0.759, 0.532, 5.44], [5.803, 4.938, 5.981], [9.678, 7.114, 7.433], [5.208, 6.052, 12.257], [6.58, 9.814, 10.602], [9.866, 4.404, 7.593], [3.11, 8.295, 9.342], [8.93, 6.849, 14.573], [4.779, 7.23, 7.266], [6.358, 0.833, 6.413], [10.155, 7.217, 13.554], [8.28, 4.0, 5.584], [10.03, 7.358, 5.87], [0.396, 3.266, 5.485], [7.738, 0.859, 7.312], [5.985, 4.184, 10.43], [0.888, 8.255, 5.744], [6.811, 3.658, 6.175], [10.019, 7.044, 10.498], [2.366, 9.911, 11.192], [4.859, 0.7, 7.129], [10.482, 4.301, 9.082], [2.564, 7.444, 11.938], [7.681, 1.566, 11.641], [3.263, 0.778, 7.564], [5.819, 3.231, 9.042], [3.412, 4.816, 10.705], [3.914, 7.117, 8.61], [10.159, 9.804, 7.447], [7.24, 0.724, 10.315], [6.037, 6.415, 6.625], [4.265, 3.652, 8.591], [3.603, 2.346, 16.038], [6.169, 1.74, 9.555], [1.544, 3.773, 8.965], [4.955, 5.436, 10.819], [0.844, 1.93, 6.29], [7.196, 6.24, 7.783], [6.655, 10.052, 5.432], [10.175, 5.834, 5.303], [1.506, 1.817, 10.971], [9.726, 6.73, 12.043], [2.39, 1.992, 6.853], [0.597, 8.236, 10.291], [2.777, 0.928, 10.724], [7.415, 8.677, 5.826], [8.59, 7.467, 9.78], [9.573, 3.429, 10.036], [3.264, 0.91, 9.172], [9.21, 0.554, 7.959], [8.287, 7.394, 8.201], [4.08, 0.6, 13.227], [6.299, 2.237, 5.569], [8.869, 8.301, 5.182], [2.16, 8.392, 10.692], [10.222, 1.77, 7.49], [9.967, 1.603, 15.586], [10.332, 2.985, 13.364], [9.368, 2.856, 14.62], [7.6, 8.695, 7.469], [8.789, 0.57, 9.555], [2.43, 9.941, 7.093], [4.264, 3.681, 15.383], [7.796, 2.909, 18.241], [4.22, 0.224, 17.918], [6.512, 5.207, 19.967], [6.305, 8.983, 23.806], [6.352, 4.364, 18.04], [9.294, 8.273, 16.703], [2.807, 8.986, 23.808], [9.469, 3.97, 15.881], [6.14, 7.027, 16.269], [4.483, 1.274, 19.632], [5.763, 3.713, 16.058], [4.552, 6.58, 21.804], [4.452, 5.164, 17.955], [8.362, 8.317, 19.312], [4.55, 2.582, 23.38], [9.804, 6.544, 23.765], [1.054, 9.305, 21.995], [2.804, 3.731, 23.818], [4.342, 3.851, 13.766], [6.301, 1.289, 23.751], [0.911, 0.358, 18.013], [2.804, 10.42, 22.275], [1.046, 1.334, 21.795], [6.306, 10.42, 22.278], [4.55, 1.33, 21.795], [1.159, 5.615, 17.864], [9.805, 10.424, 22.281], [9.805, 8.988, 23.813], [9.863, 5.639, 20.126], [4.555, 9.303, 21.989], [8.054, 1.333, 21.799], [4.556, 7.836, 23.385], [8.148, 1.398, 19.7], [9.657, 2.56, 17.408], [1.051, 2.582, 23.385], [4.25, 6.687, 16.493], [6.299, 3.731, 23.808], [1.096, 6.532, 19.67], [8.086, 6.427, 19.642], [1.108, 1.506, 19.683], [8.057, 7.836, 23.386], [3.6, 7.263, 14.687], [6.302, 5.171, 22.284], [2.802, 5.172, 22.291], [2.609, 9.472, 18.07], [2.806, 2.624, 19.565], [1.054, 7.838, 23.39], [9.802, 1.292, 23.756], [7.817, 2.743, 14.242], [2.727, 0.034, 20.076], [6.752, 9.982, 16.187], [9.804, 5.174, 22.292], [8.057, 6.582, 21.803], [9.672, 9.384, 18.306], [9.934, 2.599, 19.517], [6.349, 0.484, 20.09], [8.055, 4.056, 21.998], [8.058, 9.305, 21.993], [0.918, 8.374, 18.914], [2.804, 6.543, 23.761], [5.327, 2.632, 18.515], [2.8, 1.289, 23.746], [1.053, 4.058, 22.003], [6.307, 6.541, 23.756], [7.468, 8.315, 15.499], [9.776, 0.115, 20.186], [4.549, 4.053, 21.993], [8.052, 2.585, 23.385], [9.801, 3.733, 23.817], [2.668, 4.234, 18.259], [2.571, 5.259, 20.041], [1.05, 6.585, 21.807], [3.451, 7.732, 17.931], [2.97, 5.694, 13.375], [7.102, 8.566, 13.627], [4.054, 1.34, 11.732], [9.945, 6.087, 16.328], [1.18, 2.892, 17.52], [3.234, 4.902, 15.798], [2.277, 8.886, 13.95], [5.86, 8.356, 12.044], [4.33, 9.518, 13.048], [2.602, 0.677, 13.904], [1.7, 1.244, 15.843], [8.102, 5.616, 17.806], [8.74, 0.656, 17.901], [5.674, 1.233, 16.428], [9.972, 1.99, 11.463], [5.289, 1.28, 14.07], [0.9, 6.317, 14.209], [2.214, 9.623, 16.122], [6.26, 2.801, 12.853]]}, "structure_after_r2SCAN": {"cell_angstrom": [10.5, 10.5, 29.0], "elements": "Si O O Si O O Si O O O O O O O O O O O Si Si O Si O O O O Si Si O O Si O O Si Si O Si O Si Si O O O O Si Si O O O O O O O Si Si O O O Si Si Si O O Si O O O Si O O O Si O O O O Hf O O O O Hf O O O O Hf O O O O O O Hf O Hf O O Hf O O O O Hf Hf Hf Hf Hf O Hf Hf Hf Hf O Hf Hf Hf O Hf O O O O Hf O Hf O O O O O O O O O O Hf O O Hf O Hf O O O Dy O O Dy O O Dy Gd O O Dy O O Gd Dy O O O Dy", "tags": "00100110100011011001000010011011101100100111100001101101110010010111010111121121111211222212122221221222112121112122112211122111221212221122211211111111111111111111", "positions_angstrom": [[9.808, 4.388, 5.978], [6.827, 3.411, 7.772], [0.281, 8.762, 13.421], [0.954, 9.727, 6.425], [6.502, 7.398, 5.429], [5.05, 6.645, 9.732], [2.958, 4.478, 9.123], [2.878, 5.903, 8.334], [0.188, 5.79, 9.689], [0.759, 0.532, 5.44], [5.803, 4.938, 5.981], [9.678, 7.114, 7.433], [5.279, 6.016, 12.237], [6.606, 9.809, 10.536], [9.866, 4.404, 7.593], [3.134, 8.328, 9.303], [9.039, 6.874, 14.468], [4.779, 7.23, 7.266], [6.358, 0.833, 6.413], [10.264, 7.244, 13.457], [8.28, 4.0, 5.584], [10.03, 7.358, 5.87], [0.396, 3.266, 5.485], [7.738, 0.859, 7.312], [6.014, 4.179, 10.402], [0.888, 8.255, 5.744], [6.811, 3.658, 6.175], [10.073, 7.059, 10.439], [2.403, 9.937, 11.197], [4.859, 0.7, 7.129], [10.497, 4.306, 9.067], [2.643, 7.463, 11.868], [7.648, 1.611, 11.606], [3.263, 0.778, 7.564], [5.817, 3.22, 9.03], [3.431, 4.816, 10.699], [3.914, 7.117, 8.61], [10.159, 9.804, 7.447], [7.227, 0.74, 10.291], [6.037, 6.415, 6.625], [4.265, 3.652, 8.591], [3.784, 2.493, 16.024], [6.153, 1.724, 9.513], [1.552, 3.764, 8.95], [4.982, 5.418, 10.801], [0.844, 1.93, 6.29], [7.196, 6.24, 7.783], [6.655, 10.052, 5.432], [10.175, 5.834, 5.303], [1.511, 1.837, 10.945], [9.82, 6.714, 11.979], [2.39, 1.992, 6.853], [0.64, 8.263, 10.237], [2.791, 0.958, 10.709], [7.415, 8.677, 5.826], [8.617, 7.466, 9.773], [9.574, 3.447, 10.019], [3.259, 0.913, 9.16], [9.21, 0.554, 7.959], [8.287, 7.394, 8.201], [4.206, 0.694, 13.138], [6.299, 2.237, 5.569], [8.869, 8.301, 5.182], [2.199, 8.431, 10.655], [10.222, 1.77, 7.49], [10.27, 1.745, 15.386], [10.306, 3.205, 13.131], [9.523, 2.951, 14.484], [7.6, 8.695, 7.469], [8.787, 0.585, 9.552], [2.43, 9.941, 7.093], [4.4, 3.788, 15.264], [7.943, 2.95, 17.962], [4.451, 0.33, 17.699], [6.751, 5.324, 19.729], [6.539, 9.101, 23.539], [6.572, 4.5, 17.82], [9.534, 8.356, 16.513], [3.041, 9.104, 23.541], [9.658, 4.076, 15.716], [6.3, 7.108, 16.13], [4.697, 1.4, 19.393], [5.942, 3.886, 15.818], [4.786, 6.698, 21.537], [4.688, 5.279, 17.764], [8.6, 8.423, 19.063], [4.784, 2.7, 23.113], [10.037, 6.662, 23.498], [1.288, 9.423, 21.728], [3.038, 3.849, 23.551], [4.375, 3.873, 13.645], [6.535, 1.408, 23.484], [1.162, 0.441, 17.827], [3.038, 10.538, 22.008], [1.28, 1.452, 21.528], [6.54, 10.539, 22.011], [4.784, 1.448, 21.528], [1.419, 5.697, 17.652], [10.039, 10.542, 22.014], [10.039, 9.106, 23.546], [10.111, 5.774, 19.866], [4.789, 9.421, 21.722], [8.288, 1.452, 21.532], [4.789, 7.954, 23.118], [8.357, 1.477, 19.453], [9.842, 2.67, 17.22], [1.285, 2.7, 23.118], [4.418, 6.797, 16.357], [6.532, 3.849, 23.541], [1.361, 6.634, 19.425], [8.326, 6.546, 19.414], [1.316, 1.652, 19.44], [8.29, 7.955, 23.118], [3.717, 7.327, 14.558], [6.536, 5.289, 22.017], [3.036, 5.29, 22.024], [2.85, 9.561, 17.925], [3.031, 2.724, 19.368], [1.288, 7.956, 23.123], [10.036, 1.41, 23.489], [7.949, 2.684, 14.278], [2.945, 0.158, 19.844], [7.007, 10.029, 16.052], [10.038, 5.292, 22.024], [8.291, 6.7, 21.536], [9.922, 9.489, 18.085], [10.086, 2.694, 19.308], [6.562, 0.593, 19.837], [8.288, 4.174, 21.731], [8.292, 9.423, 21.726], [1.138, 8.472, 18.696], [3.038, 6.661, 23.494], [5.521, 2.799, 18.336], [3.034, 1.407, 23.479], [1.287, 4.176, 21.736], [6.541, 6.659, 23.489], [7.673, 8.352, 15.371], [9.997, 0.218, 19.935], [4.783, 4.172, 21.726], [8.286, 2.703, 23.118], [10.035, 3.851, 23.55], [2.92, 4.308, 18.05], [2.818, 5.353, 19.81], [1.284, 6.703, 21.54], [3.666, 7.814, 17.84], [3.03, 5.733, 13.3], [7.276, 8.625, 13.514], [4.091, 1.401, 11.648], [10.175, 6.168, 16.187], [1.357, 2.97, 17.441], [3.37, 5.003, 15.699], [2.402, 8.968, 13.856], [5.93, 8.347, 12.007], [4.455, 9.61, 12.986], [2.742, 0.772, 13.837], [1.944, 1.318, 15.784], [8.334, 5.702, 17.596], [8.999, 0.759, 17.655], [6.018, 1.352, 16.259], [9.97, 1.976, 11.395], [5.424, 1.383, 13.964], [0.998, 6.35, 14.145], [2.418, 9.659, 15.993], [6.415, 2.955, 12.862]]}, "notes_on_the_results": {"known_limit": "Where our DFT code holds a lanthanide's 4f shell in the core, it uses pslibrary's PAW files with an added f projector. That projector was set by agreement with VASP, so a repeat in VASP isn't wholly independent. "}, "run_times": ["melt and quench of 2 cells with the learned potential PET-MAD, 64 runs (164 atoms): 3,601 to 6,739 s each on 4 vCPUs (AMD EPYC).", "r²SCAN relaxation in VASP, 128 runs (164 atoms): 1,107 to 6,938 s each on 16 vCPUs (AMD EPYC, Intel Xeon).", "HSE06 single point in VASP, 4 runs (164 atoms): 1,391 to 2,169 s each on 16 vCPUs (AMD EPYC, Intel Xeon)."]}